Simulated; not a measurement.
{"formula": "CaTi2TeO8", "space_group": "C2/m", "property": "orbital make-up of the electronic states", "method": {"name": "r²SCAN, with Löwdin's projections of the states", "program": "our DFT code", "known_error": "In our tests on 61 crystals, our DFT code and VASP agreed within 0.05 eV on a centre and 1 point on a share nine times in ten, but another choice of orbitals often changes a share by 10 to 60% of itself, and typically moves a centre by 0.1 eV, or by 0.3 for an early metal's d and 0.7 for a metal's p."}, "notes": ["Our DFT code projects the states on free atoms' orbitals, made orthogonal by Löwdin's method, and our own script averages over energy, so counts and shares are approximate.", "A shell's centre is the mean energy of the middle 80% of its filled states, over all its element's atoms, and its marks are the means around their 10% and 90% points. Its count includes its share of the bonds, so a formally empty shell has one too.", "What a shell has below the lowest energy that is counted, as in the 2s bands of N, O and F, is left out, so its count can be short.", "Energies are from the valence-band top, and states are counted down to −12 eV, or −17 for Te 5s. A shell may have gaps between its marks, so its centre is a mean and needn't be a level. Weight in a distant band can pull a mark far out, and the centre too.", "The shares of the highest filled and the lowest empty state are means over any states that are degenerate with them. Those within 0.3 eV can differ, since a flatter band nearby can outweigh that state.", "The rest of the states lies in shells that aren't named, such as most elements' outer s, or in no orbital, as between the atoms. Most metals' empty p shells aren't projected on, so their neighbours' counts and shares take in part of that weight.", "The empty d shell of Ca is projected on for the shares, and not for the counts.", "The d shell of Ca is wide enough to take in part of the neighbours' states, so its weight in the filled states can be too high.", "These states are calculated without spin–orbit coupling, which would split Te 5p.", "The remaining notes are on the crystal's structure and ground state.", "The gap in r²SCAN is typically 20 to 30% too narrow, by our tests."], "values": {"filled_shells": {"Ti 3d": {"electrons_per_atom": 2.0, "centre_eV": -3.21, "lower_mark_eV": -5.2, "upper_mark_eV": -1.7}, "Te 5s": {"electrons_per_atom": 0.6, "centre_eV": -9.67, "lower_mark_eV": -9.8, "upper_mark_eV": -9.3}, "Te 5p": {"electrons_per_atom": 1.2, "centre_eV": -5.81, "lower_mark_eV": -6.4, "upper_mark_eV": -4.3}, "O 2p": {"electrons_per_atom": 5.0, "centre_eV": -2.54, "lower_mark_eV": -5.2, "upper_mark_eV": -0.8}}, "shares_within_0.3_eV_of_the_valence_band_top_percent": {"O 2p": 98, "Ti 3d": 1, "the rest": 1}, "shares_within_0.3_eV_of_the_conduction_band_bottom_percent": {"Ti 3d": 49, "O 2p": 21, "Te 5s": 20, "Ca 3d": 1, "the rest": 9}, "shares_of_the_highest_filled_state_percent": {"O 2p": 99}, "shares_of_the_lowest_empty_state_percent": {"Ti 3d": 45, "Te 5s": 23, "O 2p": 20, "Ca 3d": 1, "the rest": 11}}, "structure": {"cell": {"a": 7.093, "b": 6.32, "c": 6.528, "beta": 96.23}, "sites": [["Ca", "2a", 0, 0, 0], ["Ti", "4i", 0.4516, 0, 0.7687], ["Te", "2c", 0, 0, 0.5], ["O", "4i", 0.2705, 0, 0.5304], ["O", "4i", 0.3267, 0, 0.9899], ["O", "8j", 0.0052, 0.2092, 0.7156]], "relaxed_in": "r²SCAN", "starting_structure": "a calculated one from the Alexandria database"}, "ground_state": {"method": "r²SCAN", "program": "our DFT code", "energy_above_hull_meV_per_atom": 92, "magnetic_order": "none"}, "run_times": {"this_property": ["Our DFT code, r²SCAN single point with density of states, 2 runs (12 atoms, 144 k-points, 1,296-point k-mesh for the density of states): 18 to 20 s each on 16 vCPUs (AMD EPYC).", "Of these, the runs added for the analysis of the shells (methods run: r²SCAN) used 4.8 vCPU-minutes.", "Of these, the runs added for the analysis of the band edges (methods run: r²SCAN) used 5.3 vCPU-minutes.", "A calculation may also rest on runs that weren't added for it."]}}